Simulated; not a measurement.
{"formula": "GeS", "space_group": "Pmma", "property": "electric field gradients and quadrupole couplings", "method": {"name": "r²SCAN+rVV10", "program": "dft", "known_error": "These runs use's own PAW data, which differ from the ground state's."}, "notes": ["The gradients are for atoms at rest. Vzz is the tensor's principal value of largest size. A coupling is the size of eQVzz/h, for the isotope's tabulated quadrupole moment Q (Stone, IAEA, INDC(NDS)-0833, 2021)."], "caution": "Some of these results are doubtful; see the notes after them.", "structure": {"cell": {"a": 4.137, "b": 3.41, "c": 7.447}, "sites": [["Ge", "2e", 0.25, 0, 0.0912], ["S", "2f", 0.25, 0.5, 0.2855]], "relaxed_in": "r²SCAN+rVV10", "starting_structure": "a calculated one from the Alexandria database"}, "values": {"sites": {"Ge": {"Vzz_1e21_V_per_m2": 4.67, "asymmetry": 0.26, "isotope": "73Ge", "quadrupole_coupling_size_MHz": 22.2, "highest_NQR_line_MHz": 3.67}, "S": {"Vzz_1e21_V_per_m2": -18.4, "asymmetry": 0.4, "Vzz_axis": "along a", "isotope": "33S", "quadrupole_coupling_size_MHz": 30.9, "highest_NQR_line_MHz": 15.9}}}, "ground_state": {"method": "r²SCAN+rVV10", "program": "dft", "energy_above_hull_meV_per_atom": 50, "magnetic_order": "none"}, "notes_on_the_results": {"notes": ["By Löwdin's projections in the DFT code, S's p orbital along the axis of Vzz holds 1.82 electrons, and the two across it 1.32 each on average. These counts move charge from anions to cations, so they compare only between sites with like neighbours, and to about 0.03 electron. In our tests such counts followed large changes of a gradient, but not always those of about 10%.", "At Ge, a coarser mesh of k-points may change the gradient by up to a quarter, or by 0.04 × 10²¹ V/m² where it is small.", "The remaining notes are on the crystal's structure and ground state.", "Another structure of this formula, a measured one (COD 2107064) in space group Pnma, lies 30 meV per atom below the crystal.", "The ground state's bands, in r²SCAN+rVV10, touch or overlap only slightly, and that functional can close a real gap."]}, "run_times": {"this_property": ["r²SCAN+rVV10 single point with electric field gradients (4 atoms, 9,504 k-points): 2.5 min on 4 vCPUs (Intel Xeon).", "r²SCAN+rVV10 single point with electric field gradients on a coarser k-mesh as a check (4 atoms, 3,744 k-points): 18 s on 4 vCPUs (Intel Xeon).", "r²SCAN+rVV10 single point (4 atoms, 360 k-points): 11 s on 4 vCPUs (AMD EPYC).", "Together these used 12 vCPU-minutes."]}}